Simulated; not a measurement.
{"formula": "Si", "space_group": "Fd-3m", "property": "relaxed structure and ground state", "method": {"name": "BEEF-vdW", "program": "VASP 6.6.1", "in_general": "The crystal is relaxed with density functional theory in VASP, a plane-wave PAW code, using BEEF-vdW, a nonlocal van der Waals functional that was trained on molecules, solids and surfaces, with spin. DFT starts from a learned potential's guess (PET-MAD or PET-OMat) where that lies near the starting structure, and from the starting structure too where the guess goes far. A few collinear magnetic orders are tried wherever a moment survives, and the relaxation keeps the starting symmetry unless such an order lowers it. All this is at 0 K, for perfectly ordered crystals, without zero-point energy, spin–orbit coupling or a Hubbard U. VASP gives the energies, forces and stresses, and our own optimiser moves the atoms and the cell, with the stress corrected for the finite cutoff."}, "structure": {"origin_choice": 2, "cell": {"a": 5.46}, "sites": [["Si", "8a", 0.125, 0.125, 0.125]], "relaxed_in": "BEEF-vdW", "starting_structure": "a measured one from the Crystallography Open Database", "before_relaxation": {"space_group": "Fd-3m", "origin_choice": 2, "cell": {"a": 5.431}, "sites": [["Si", "8a", 0.125, 0.125, 0.125]]}}, "values": {"volume_Å3_per_atom": 20.35, "density_g_per_cm3": 2.29, "formation_energy_eV_per_atom": 0.0, "band_gap_eV": 0.8, "least_direct_gap_eV": 2.65, "magnetic_order": "none"}, "measured": ["Measured at an unlisted temperature: a = 5.431 Å (Nyman et al., Journal of the American Chemical Society, 2009; COD 4104917). The relaxed volume is 1.6% larger."], "notes_on_the_results": {"notes": ["Relaxed Si: space group Fd-3m, 2 atoms in the primitive cell, 20.35 Å³ per atom, 2.29 g/cm³", "Neighbours: Si has 4 Si at 2.36 Å [tetrahedron].", "Formation energy: 0.000 eV per atom, from Si (space group Fd-3m).", "Magnetism: no moments survive from a start with parallel spins.", "Band gap (BEEF-vdW): 0.80 eV, indirect, from Γ to a point near k = (0.85, 0, 0). The least direct gap is 2.65 eV, at Γ. Here k is in the reciprocal axes of the conventional cell."]}, "run_times": {"this_calculation": ["VASP, BEEF-vdW single point, 2 runs (2 atoms): 8 s (5×5×5 k-mesh, spin-polarised, light settings) and 9 s (8×8×8 k-mesh) on 16 vCPUs (AMD EPYC).", "The learned potential PET-OMat, finite-difference Hessian to precondition DFT's relaxation (2 atoms): 12 s on 4 vCPUs (AMD EPYC).", "VASP, BEEF-vdW relaxation (2 atoms, 6×6×6 k-mesh, 3 steps): 16 s on 16 vCPUs (AMD EPYC).", "VASP, BEEF-vdW single point with band energies (2 atoms, 8×8×8 k-mesh, bands at 139 k-points): 18 s on 16 vCPUs (AMD EPYC).", "Together these used 14 vCPU-minutes."]}}